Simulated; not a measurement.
{"formula": "Y6Ge2BiTe3", "space_group": "C2/m", "property": "optical response and colour of a metal", "method": {"name": "r²SCAN+rVV10", "program": "dft", "known_error": "In our tests on 21 metals, its reflectance near 633 nm missed the measured one by 4 percentage points in the median, but by 19 to 28 in copper, TiN and AuAl₂, and in an earlier test by 38 in VN."}, "notes": ["The spectrum is that of independent particles, without local fields or spin–orbit coupling. The free electrons' damping isn't calculated, but taken as 0.1 eV. The transitions between bands are smeared by 0.1 eV, and their lifetimes, which would smooth peaks and dips, are left out.", "A reflectance is a flat surface's at normal incidence, and the colour is that of its mirror reflection in daylight. They and ε are means over polarisations. The film is free-standing and has that mean ε, and the sunlight is AM1.5G. The sphere is far smaller than the wavelength, and a value for a range is a mean over photon energy.", "The lowest plasmon is taken as the first energy at which ε₁ rises through zero with an ε₂ under 2, or under 5 if that zero is sharp. The strongest peak of energy loss can lie far higher."], "values": {"unscreened_plasma_energy_of_free_electrons_eV": 2.92, "least_unscreened_plasma_energy_over_polarisations_eV": 2.69, "polarisation_of_plasmon_and_onset": "in the direction in which the crystal conducts best", "lowest_plasmon_eV": 0.79, "interband_onset_eV": 0.92, "width_of_clear_window_above_plasmon_eV": 0.13, "reflectance_percent": {"450 nm": 35, "550 nm": 35, "633 nm": 38, "650 nm": 39}, "permittivity_at_633_nm": {"ε1": 7.7, "ε2": 11}, "interband_ε2": {"0.5 eV": 0.56, "0.75 eV": 0.29, "1 eV": 1.0, "1.25 eV": 5.1, "1.5 eV": 10, "2 eV": 11, "3 eV": 9.1, "5 eV": 10}, "colour_CIELAB": {"L*": 66, "a*": 2, "b*": 1, "C*": 2}, "sunlight_absorbed_by_an_opaque_piece_percent": 63, "daylight_through_a_10_nm_film_percent": 40, "width_of_hyperbolic_range_eV": 0.0, "absorption_of_a_small_sphere_in_water_um2_per_um3": {"400 to 700 nm": 13, "700 to 1350 nm": 3.5}, "mean_interband_ε2_from_800_to_2500_nm": 3.2}, "structure": {"cell": {"a": 18.842, "b": 4.284, "c": 8.674, "beta": 103.64}, "sites": [["Y", "4i", 0.1692, 0, 0.1112], ["Y", "4i", 0.1745, 0, 0.5676], ["Y", "4i", 0.4879, 0, 0.7454], ["Ge", "4i", 0.3319, 0, 0.6642], ["Bi", "2a", 0, 0, 0], ["Te", "2c", 0, 0, 0.5], ["Te", "4i", 0.3373, 0, 0.166]], "relaxed_in": "r²SCAN+rVV10", "starting_structure": "a calculated one from the Alexandria database"}, "ground_state": {"method": "r²SCAN+rVV10", "program": "dft", "energy_above_hull_meV_per_atom": 2, "magnetic_order": "none"}, "notes_on_the_results": {"notes": ["The free electrons' plasma energy is 2.92 eV (3.1 along b, 2.9 at 44° from c and 2.7 at 30° from a). The plasmon is given for light polarised in the direction in which the crystal conducts best. With the transitions between bands, the lowest plasmon lies at 0.79 eV, where that polarisation's ε₁ rises through zero and ε₂, with the free electrons' part, is 2.4. With such a loss a zero counts only if its width is under a fifth of its energy, and this one's width is 0.10 eV, which depends on the assumed damping.", "Up to 8 eV, the mean ε₂ of the transitions between bands has local peaks of 12 at 1.7 eV and 11 at 4.8 eV. For light polarised in the direction in which the crystal conducts best, the ε₂ of the transitions between bands first reaches 1 at 0.92 eV. It stays under 1 from the plasmon up to 0.92 eV, which is a clear window of 0.13 eV.", "Between 0.5 and 5 eV, a small sphere of it in water absorbs with its most prominent peak at 0.71 eV, where its cross-section for each volume is 27 μm² per μm³ and ε is −3.3 + 2.3i for the polarisation that absorbs most. By 5 eV that cross-section has risen further, to 44. The sphere's plasmon needs ε₁ near −3.5 and a small ε₂.", "From 5.21 eV to 5.67 eV, ε₁ is negative for one polarisation and positive for another. But to count as hyperbolic it has to be larger in size than ε₂ in both, and no such range is 0.05 eV wide. Within that stretch it comes nearest at 5.40 eV, where ε is −1.2 + 9.8i along b and 0.90 + 8.0i at 34° from c."]}, "run_times": {"this_property": ["r²SCAN+rVV10 single point with independent-particle optics (12 atoms, 200 k-points, 100-point k-mesh for the optics, 203 bands, k·p interpolation between the k-points): 84 s on 16 vCPUs (AMD EPYC)."]}}